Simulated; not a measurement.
{"formula": "BaSe3", "space_group": "P-42_1m", "property": "Seebeck coefficient against doping and temperature", "of": {"carriers": "holes"}, "method": {"name": "Boltzmann equation at a constant relaxation time, on HSE06's bands with spin–orbit coupling, as our own script fitted them to its levels and r²SCAN's", "program": "The DFT code and BoltzTraP2 26.3.1"}, "notes": ["BoltzTraP2 interpolated the bands from 178 k-points that symmetry leaves distinct, and misses further points near the edges by about 1 meV.", "Each mass is that of one parabolic band with as many holes and the same conductivity or Seebeck coefficient.", "The values without an axis are for grains of all orientations side by side.", "While one sign of carrier conducts, the coefficient depends on how the relaxation time changes with energy, and not on its length. The second set of values has scattering in proportion to the density of states, which in doped crystals missed measurements by more, nearly always falling short, and sometimes had the wrong sign.", "Doping only moves the Fermi level in the static crystal's bands, which is crude at 10²¹ per cm³. Phonon drag and polarons are left out, and whether the crystal can be so doped or so heated isn't calculated.", "The remaining notes are on the crystal's structure and ground state.", "The gap in r²SCAN+rVV10 is typically 20 to 30% too narrow, by our tests."], "caution": "Some of these results are doubtful; see the notes after them.", "values": {"net_doping_per_cm3": [1e+18, 1e+19, 1e+20, 1e+21], "seebeck_coefficient_microvolt_per_K": {"300 K": [597, 404, 246, 143], "600 K": [772, 574, 380, 200], "900 K": [815, 617, 419, 224]}, "seebeck_coefficient_with_scattering_by_density_of_states_microvolt_per_K": {"300 K": [451, 256, 90, 72], "600 K": [622, 425, 239, 127], "900 K": [722, 524, 331, 172]}, "seebeck_coefficient_by_axis_microvolt_per_K": {"a": {"300 K": [604, 412, 258, 150], "600 K": [783, 585, 390, 207], "900 K": [822, 624, 426, 229]}, "c": {"300 K": [576, 381, 212, 111], "600 K": [728, 530, 337, 165], "900 K": [780, 582, 385, 194]}}, "conductivity_over_relaxation_time_1e18_per_ohm_m_s": {"300 K": [0.014, 0.14, 1.3, 11], "600 K": [0.012, 0.12, 1.2, 11], "900 K": [0.011, 0.11, 1.1, 11]}, "conductivity_over_relaxation_time_by_axis_1e18_per_ohm_m_s": {"a": {"300 K": [0.016, 0.15, 1.4, 14], "600 K": [0.014, 0.14, 1.4, 14], "900 K": [0.014, 0.14, 1.4, 14]}, "c": {"300 K": [0.012, 0.11, 1.0, 6.6], "600 K": [0.0071, 0.071, 0.69, 5.8], "900 K": [0.0055, 0.055, 0.54, 4.9]}}, "undoped_seebeck_coefficient_microvolt_per_K": {"900 K": -600}, "undoped_seebeck_coefficient_with_scattering_by_density_of_states_microvolt_per_K": {"900 K": -976}, "undoped_seebeck_coefficient_by_axis_microvolt_per_K": {"a": {"900 K": -562}, "c": {"900 K": -742}}, "undoped_conductivity_over_relaxation_time_1e18_per_ohm_m_s": {"900 K": 0.0001}, "undoped_conductivity_over_relaxation_time_by_axis_1e18_per_ohm_m_s": {"a": {"900 K": 0.00012}, "c": {"900 K": 6.6e-05}}, "undoped_carriers_of_each_sign_per_cm3": {"900 K": 2200000000000000.0}, "fermi_level_below_the_valence_band_top_eV": {"300 K": [-0.1, -0.04, 0.03, 0.12], "600 K": [-0.29, -0.17, -0.05, 0.09], "900 K": [-0.51, -0.33, -0.15, 0.04]}, "conductivity_mass_in_electron_masses": {"300 K": [2.0, 2.0, 2.2, 2.5], "600 K": [2.4, 2.4, 2.4, 2.5], "900 K": [2.6, 2.6, 2.6, 2.6]}, "seebeck_mass_in_electron_masses": {"300 K": [2.2, 2.3, 3.0, 5.7], "600 K": [4.3, 4.3, 4.5, 4.8], "900 K": [4.0, 4.0, 4.0, 3.9]}, "highest_power_factor_over_relaxation_time_1e10_W_per_m_K2_s": {"300 K": 23, "600 K": 46, "900 K": 54}, "doping_at_that_power_factor_per_cm3": {"300 K": 1e+21, "600 K": 1e+21, "900 K": 1e+21}, "seebeck_coefficient_at_that_power_factor_microvolt_per_K": {"300 K": 143, "600 K": 200, "900 K": 224}, "gap_of_these_bands_eV": 1.85}, "structure": {"cell": {"a": 7.297, "c": 4.233}, "sites": [["Ba", "2a", 0, 0, 0], ["Se", "2c", 0, 0.5, 0.1713], ["Se", "4e", 0.1917, 0.6917, 0.4848]], "relaxed_in": "r²SCAN+rVV10", "starting_structure": "a measured one from the Crystallography Open Database"}, "ground_state": {"method": "r²SCAN+rVV10", "program": "dft", "energy_above_hull_meV_per_atom": 0, "magnetic_order": "none"}, "notes_on_the_results": {"notes": ["The bands are r²SCAN's, corrected by a fit to HSE06's own levels at 39 k-points. Near the edges the fit misses a point that is left out of it by about 3 meV, on average.", "The bands have a gap of 1.85 eV, against a gap of 1.29 eV in r²SCAN with spin–orbit coupling.", "Within 0.3 eV of their top, the valence bands have maxima at Γ (one valley) and at Γ (one valley, 0.11 eV lower).", "The undoped values hang on the gap, and the coefficient above all on the assumption that electrons and holes have the same relaxation time. At 900 K they hold only for a perfect crystal, since a real one's defects can outnumber so few carriers. At 900 K the coefficient can be tens of μV/K off, since the sums count no state over 18 kT from the Fermi level. At 300 and 600 K the gap is too wide for the sums to give them.", "The highest power factor is sought among the dopings of 10¹⁷ to 10²¹ per cm³ that give the coefficient the carriers' own sign, and leave the Fermi level within 0.5 eV of the gap. At 300, 600 and 900 K it is still rising at one of those limits.", "The remaining notes are on the crystal's structure and ground state.", "Learned potentials relaxed some other structures of this formula and put them higher, and DFT didn't calculate them, so one may still be lower."], "on_the_method": {"known_error": "In our only tests with gaps over 1 eV in r²SCAN, on three oxides and TiCoSb, whose gaps reach 2.2 eV, it fell short of all 14 measured coefficients, typically by a third."}}, "run_times": {"this_property": ["r²SCAN single point, 2 runs (8 atoms): 6 s (48 k-points) and 14 s (160 k-points) on 4 vCPUs (Intel Xeon 6975P-C).", "r²SCAN single point with band energies, 4 runs (8 atoms, 48 k-points): from 6 s (bands at 6 k-points) to 34 s (bands at 47 k-points) on 4 vCPUs, summing to 56 s.", "r²SCAN+SOC single point with band energies, 4 runs (8 atoms, 48 k-points): from 15 s (bands at 24 k-points) to 45 s (bands at 103 k-points) on 16 vCPUs (AMD EPYC), summing to 1.8 min.", "r²SCAN+SOC single point with band energies, 2 runs (8 atoms, 48 k-points): 23 s (bands at 7 k-points) and 35 s (bands at 13 k-points) on 4 vCPUs (AMD EPYC).", "Gaussian-process model of a hybrid's correction to the bands, 3 runs: 1 to 2 s each on 4 vCPUs (AMD EPYC), summing to 4 s.", "HSE06+SOC single point with band energies, 2 runs (8 atoms, 16 k-points, light settings): 3.8 min (bands at 18 k-points) and 3.8 min (bands at 14 k-points) on 16 vCPUs (AMD EPYC).", "BoltzTraP2, band interpolation and Boltzmann transport (8 atoms, 20 bands, 178 irreducible k-points): 6 s on 4 vCPUs (AMD EPYC).", "BoltzTraP2, band interpolation and search for valleys (8 atoms, 20 bands, 178 irreducible k-points): 3 s on 4 vCPUs (AMD EPYC).", "Together these used 2.7 vCPU-hours."]}}